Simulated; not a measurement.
{"formula": "ZrHI3", "space_group": "Ima2", "property": "effective masses", "method": {"name": "r²SCAN+rVV10 without spin–orbit coupling or phonons, as the bare bands' conductivity masses, averaged over each edge's carriers at 300 K", "program": "The DFT code and BoltzTraP2 26.3.1", "known_error": "In our tests against HSE06 with spin–orbit coupling, r²SCAN's mean masses were 8% off for the electrons of 12 semiconductors and 13% off for the holes of nine, which were mostly too light."}, "notes": ["A carrier's mass is the harmonic mean over directions.", "The distance to the next band is the least at one k-point, among the states within 0.1 eV of the edge.", "Spin–orbit coupling on its heavy atoms can change the masses markedly.", "Coordinates of k are in the reciprocal axes of the conventional cell.", "The remaining notes are on the crystal's structure and ground state.", "The gap of a halide in r²SCAN+rVV10 is typically 25 to 35% too narrow, by our tests.", "With spin–orbit coupling a gap in r²SCAN+rVV10 is usually too narrow, so it needn't be nearer the real one than the gap without."], "values": {"electron_mass_mₑ": 2.0, "electron_masses_by_direction_mₑ": {"along c": 0.96, "along a": 3.7, "along b": 5.7}, "electron_density_of_states_mass_mₑ": 2.8, "effective_density_of_conduction_states_at_300_K_per_cm3": 1.2e+20, "conduction_bottom_at": "zone-boundary point k = (1, 0, 0)", "distance_to_the_next_conduction_band_eV": 0.06, "hole_mass_mₑ": 2.4, "hole_masses_by_direction_mₑ": {"along b": 1.2, "along c": 3.0, "along a": 25}, "hole_density_of_states_mass_mₑ": 3.6, "effective_density_of_valence_states_at_300_K_per_cm3": 1.7e+20, "valence_top_at": "zone-boundary point k = (1, 0, 0)", "distance_to_the_next_valence_band_eV": 0.25}, "structure": {"cell": {"a": 14.013, "b": 9.38, "c": 6.392}, "sites": [["Zr", "4b", 0.25, 0.1746, 0], ["H", "4b", 0.25, 0.167, 0.3008], ["I", "4b", 0.25, 0.6099, 0.5975], ["I", "8c", 0.1081, 0.1295, 0.6669]], "relaxed_in": "r²SCAN+rVV10", "starting_structure": "a calculated one from the Alexandria database"}, "ground_state": {"method": "r²SCAN+rVV10", "program": "dft", "energy_above_hull_meV_per_atom": 52, "magnetic_order": "none"}, "run_times": {"this_property": ["r²SCAN+rVV10 single point with band energies (10 atoms, 24 k-points, bands at 30 k-points): 23 s on 4 vCPUs (Intel Xeon).", "r²SCAN+rVV10 single point with band energies, 4 runs (10 atoms, 24 k-points): from 37 s (bands at 320 k-points) to 95 s (bands at 245 k-points) on 16 vCPUs (Intel Xeon), summing to 4.1 min.", "BoltzTraP2, band interpolation and Boltzmann transport (10 atoms, 6 bands, 430 irreducible k-points): 4 s on 4 vCPUs (AMD EPYC).", "Together these used 68 vCPU-minutes."]}}